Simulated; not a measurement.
{"formula": "Rb2CuZnF6", "space_group": "P4/mmm", "property": "band gap", "method": {"name": "HSE06, without phonons or spin–orbit coupling", "program": "dft", "known_error": "In our tests on 44 magnetic insulators of 3d metals, HSE06 missed the measured gap, mostly an edge of absorption, by 0.7 eV on average, and was usually too wide."}, "notes": ["Whether the gap is direct is judged in the zone of the magnetic cell, which is twice as large as the crystal's primitive cell and folds its bands.", "The remaining notes are on the crystal's structure and ground state.", "Without a U, r²SCAN can turn an insulating oxide or halide with moments into a metal.", "r²SCAN can give a metal moments that are too large, or that the real one lacks, and can choose the wrong order."], "caution": "The crystal's structure or ground state is in some doubt; see the notes after the results.", "values": {"band_gap_eV": 2.47, "gap_type": "indirect", "least_direct_gap_eV": 3.25, "sizes_of_the_largest_moments_within_atomic_spheres_μB": {"Cu": 0.86}}, "structure": {"cell": {"a": 4.11, "c": 8.106}, "sites": [["Rb", "2g", 0, 0, 0.2464], ["Cu", "1c", 0.5, 0.5, 0], ["Zn", "1d", 0.5, 0.5, 0.5], ["F", "2e", 0, 0.5, 0.5], ["F", "2f", 0, 0.5, 0], ["F", "2h", 0.5, 0.5, 0.2464]], "relaxed_in": "r²SCAN", "starting_structure": "a calculated one, made by putting other elements into a structure from the Materials Project or the Crystallography Open Database and relaxing it with the learned potential PET-OMat"}, "ground_state": {"method": "r²SCAN", "program": "dft", "energy_above_hull_meV_per_atom": 22, "band_gap_eV": 0.0, "magnetic_order": "antiferromagnetic", "kind_of_order_is_decided_in_this_method": false}, "notes_on_the_results": {"notes": ["The structure was relaxed as a metal's, since r²SCAN leaves it no gap.", "The remaining notes are on the crystal's structure and ground state.", "The magnetic order is undecided, since the lowest states are too close to rank with confidence.", "The Cu ions lie on a symmetry axis and, by a rough count from the net moment, may have their d level partly filled, and no run started from a Jahn–Teller distortion that alternates from ion to ion. So r²SCAN could have missed a gap that needs such a distortion, or an order of the orbitals or charges."]}, "run_times": {"this_property": ["HSE06 single point with band energies (20 atoms, 50 k-points, bands at 3 k-points, spin-polarised): 45 s on 16 vCPUs (Intel Xeon)."]}}